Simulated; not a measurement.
{"formula": "AgCdBr4", "space_group": "P2/m", "property": "magnetic ground state among collinear orders", "method": {"name": "r²SCAN+rVV10", "program": "dft", "known_error": "On insulators without a U in our tests, it told rightly whether a magnet has a net moment or is an antiferromagnet in 124 of 135, missed measured ordered moments by 0.4 μB on average, and gave an order to 9 of 22 that really have none. Its competing phases and elements may have used any of our builds. Put on one zero, their energies agreed within 0.13 meV per atom in nine of ten, but about one magnetic run in fifty ended in another state."}, "notes": ["The moments are spins alone, and a site's is that within a sphere whose radius is about 0.4 of its atom's shortest bond.", "A label such as Br2 counts that element's sites, in the structure's order."], "caution": "Some of these results are doubtful; see the notes after them.", "values": {"magnetic_order": "antiferromagnetic", "kind_of_order_is_decided_in_this_method": false, "net_moment_μB_per_formula_unit": 0.0, "site_moments_μB": {"Ag": [0.3, -0.3], "Br2": [0.25, -0.25]}, "list_of_orders": [{"order": "the ground state's order (spins opposed in none of the Ag–Ag pairs at 3.87 Å, none at 6.18 Å and all at 7.08 Å)", "energy_meV_per_magnetic_atom": -1.5}, {"order": "spins opposed in none of the Ag–Ag pairs at 3.87 Å, all at 6.18 Å and all at 7.08 Å", "energy_meV_per_magnetic_atom": -0.1}, {"order": "parallel spins", "energy_meV_per_magnetic_atom": 0}, {"order": "spins opposed in none of the Ag–Ag pairs at 3.87 Å, all at 6.18 Å and none at 7.08 Å", "energy_meV_per_magnetic_atom": 0.8}, {"order": "spins opposed in all of the Ag–Ag pairs at 3.87 Å, none at 6.18 Å and all at 7.08 Å", "energy_meV_per_magnetic_atom": 20}]}, "structure": {"cell": {"a": 6.164, "b": 3.87, "c": 7.083, "beta": 96.18}, "sites": [["Ag", "1a", 0, 0, 0], ["Cd", "1f", 0, 0.5, 0.5], ["Br", "2m", 0.2653, 0, 0.6646], ["Br", "2n", 0.2429, 0.5, 0.1658]], "relaxed_in": "r²SCAN+rVV10", "starting_structure": "a calculated one from the Alexandria database"}, "ground_state": {"method": "r²SCAN+rVV10", "program": "dft", "energy_above_hull_meV_per_atom": 31}, "notes_on_the_results": {"notes": ["By their coarse meshes of k-points, the list's energies can be several meV off.", "The magnetic order is undecided, since the lowest states are too close to rank with confidence. One of them has a net moment of 1.0 μB per formula unit, and the values are for another. Spins are parallel out to 6.16 Å, and opposed in all of the Ag–Ag pairs at 7.08 Å and in none at 7.28 Å. The spins form alternating (001) layers, 7.0 Å apart.", "This is the lowest state found from 14 collinear starts. The list's distances and energies, per Ag, are from rougher runs with fewer k-points, on the structure relaxed from parallel spins. With the two compared states relaxed and with the full k-points, this state lies 0.9 meV per Ag below parallel spins. The gap depends on the order: in r²SCAN+rVV10 and on the same k-points, another state, with a net moment of 1.0 μB per formula unit, has a gap that is 0.10 eV narrower. The list leaves out further states, from +6.1 up.", "In r²SCAN+rVV10, a gap as narrow as this crystal's is often half the real one, or less."]}}